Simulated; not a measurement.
{"formula": "Na3LiPb2O6", "space_group": "C2/m", "property": "effective masses", "method": {"name": "r²SCAN without spin–orbit coupling or phonons, as the bare bands' conductivity masses, averaged over each edge's carriers at 300 K", "program": "The DFT code and BoltzTraP2 26.3.1", "known_error": "We have no test on bands as narrow as its holes', whose masses depend strongly on the functional, and whose real carriers often hop as small polarons, while in our tests the electrons' masses of 12 semiconductors were 8% off HSE06's."}, "notes": ["A carrier's mass is the harmonic mean over directions.", "The distance to the next band is the least at one k-point, among the states within 0.1 eV of the edge.", "Coordinates of k are in the reciprocal axes of the conventional cell.", "The remaining notes are on the crystal's structure and ground state.", "The gap in r²SCAN is typically 20 to 30% too narrow, by our tests."], "values": {"electron_mass_mₑ": 0.36, "electron_masses_by_direction_mₑ": {"along a": 0.34, "along b": 0.34, "normal to the ab plane": 0.41}, "electron_density_of_states_mass_mₑ": 0.35, "effective_density_of_conduction_states_at_300_K_per_cm3": 5.3e+18, "conduction_bottom_at": "Γ", "distance_to_the_next_conduction_band_eV": 2.61, "hole_mass_mₑ": 4.0, "hole_masses_by_direction_mₑ": {"at 2° from a": 2.8, "along b": 3.2, "at 2° from the normal to the ab plane": 12}, "hole_density_of_states_mass_mₑ": 9.9, "effective_density_of_valence_states_at_300_K_per_cm3": 7.8e+20, "valence_top_at": "zone-boundary point k = (0, 0, 0.5)", "distance_to_the_next_valence_band_eV": 0.0}, "structure": {"cell": {"a": 5.627, "b": 9.75, "c": 5.76, "beta": 108.86}, "sites": [["Na", "2a", 0, 0, 0], ["Na", "4g", 0, 0.3418, 0], ["Li", "2d", 0, 0.5, 0.5], ["Pb", "4h", 0, 0.1672, 0.5], ["O", "4i", 0.2281, 0, 0.7188], ["O", "8j", 0.2466, 0.3272, 0.7205]], "relaxed_in": "r²SCAN", "starting_structure": "a calculated one from the Open Quantum Materials Database"}, "ground_state": {"method": "r²SCAN", "program": "dft", "energy_above_hull_meV_per_atom": 0, "magnetic_order": "none"}, "run_times": {"this_property": ["r²SCAN single point with band energies (12 atoms, 4×4×4 k-mesh, bands at 109 k-points): 25 s on 4 vCPUs (Intel Xeon).", "r²SCAN single point with band energies, 4 runs (12 atoms, 4×4×4 k-mesh): from 9 s (bands at 320 k-points) to 18 s (bands at 292 k-points) on 16 vCPUs, summing to 50 s.", "BoltzTraP2, band interpolation and Boltzmann transport (12 atoms, 7 bands, 627 irreducible k-points): 11 s on 4 vCPUs (AMD EPYC).", "Together these used 16 vCPU-minutes."]}}